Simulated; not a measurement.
{"formula": "Cs2RbMnH6", "space_group": "I4/mmm", "property": "Bader charges", "method": {"name": "r²SCAN, with Bader's analysis of the density", "program": "our DFT code", "known_error": "In our tests on over 100 crystals, our DFT code's and VASP's mean charges of an element differed by 0.01 e in the median, and by about 0.3 e at most, in perchlorates, where our DFT code's match a calculation with all the electrons."}, "notes": ["Sites are numbered by element in the order of the structure's list, and are given only where an element's atoms differ by 0.05 e or more.", "A Bader charge is not an oxidation state: in a salt it's usually smaller, and in an alloy it also counts how the atoms share the space.", "Our own script averages the atoms' charges, and gives any maximum of the density on a bond between two like atoms of a non-metal or metalloid to those atoms.", "The remaining notes are on the crystal's structure and ground state.", "r²SCAN can choose the wrong magnetic order, or give one to a crystal that really has none."], "caution": "The crystal's structure or ground state is in some doubt; see the notes after the results.", "structure": {"cell": {"a": 6.305, "c": 9.639}, "sites": [["Cs", "4d", 0, 0.5, 0.25], ["Rb", "2a", 0, 0, 0], ["Mn", "2b", 0, 0, 0.5], ["H", "4e", 0, 0, 0.2942], ["H", "8h", 0.3091, 0.3091, 0]], "relaxed_in": "r²SCAN", "starting_structure": "a calculated one from the Alexandria database"}, "values": {"mean_charges_e": {"Cs": 0.78, "Rb": 0.78, "Mn": 1.21, "H": -0.59}, "charges_of_unlike_sites_e": {"H1": -0.67, "H2": -0.55}, "mean_basin_volumes_Å3": {"Cs": 37.7, "Rb": 27.6, "Mn": 11.9, "H": 12.8}}, "ground_state": {"method": "r²SCAN", "program": "our DFT code", "energy_above_hull_meV_per_atom": 29, "magnetic_order": "antiferromagnetic"}, "notes_on_the_results": {"notes": ["The remaining notes are on the crystal's structure and ground state.", "The crystal's relaxation began in space group Fm-3m with 10 atoms in the primitive cell, and didn't keep that symmetry.", "Against the structure on which the magnetic orders were first compared, the lowest one's relaxation strains the crystal by up to 5.5% and shifts atoms by up to 0.11 Å.", "Calculated moments can open a gap as narrow as this crystal's in one that is really a metal, as r²SCAN's do in TaSe₂, though a real gap may also be wider."]}, "run_times": {"this_property": ["Our DFT code, r²SCAN single point with Bader charges (20 atoms, 100 k-points, spin-polarised): 15 s on 16 vCPUs (Intel Xeon)."]}}